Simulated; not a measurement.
{"formula": "GaSiAsSe", "space_group": "P3m1", "property": "Raman spectrum", "method": {"name": "harmonic modes at Γ, from force constants by displacements in r²SCAN+rVV10, and Born charges and Raman tensors by perturbation theory in r²SCAN, with Placzek's formula for a powder's areas at 532 nm and 300 K, off resonance", "program": "The DFT code, with our own scripts for the modes, their symmetries and their areas", "known_error": "In our tests on 40 insulators, half of 110 measured Raman lines were met within 1.4%, and nine in ten within 7%; the line of largest area was the one that is measured strongest in 8 of 10 crystals (whose spectra we took from memory), and no efficiency was set against a measured one."}, "notes": ["Strongest means of largest area. Widths aren't calculated, and a narrow line may stand taller.", "Only a few kinds of bond are examined in naming a mode's motion, so it may also stretch others.", "Polar modes are given at their transverse frequencies, with only the Raman area that is scattered within about 15 cm⁻¹ of those. Their longitudinal and oblique waves scatter at other frequencies, and are left out of the lines, the total and the shares.", "Stability away from Γ wasn't calculated."], "caution": "Some of these results are doubtful; see the notes after them.", "structure": {"cell": {"a": 3.72, "c": 7.941}, "sites": [["Ga", "1a", 0, 0, 0], ["Si", "1a", 0, 0, 0.2999], ["As", "1b", "1/3", "2/3", 0.4336], ["Se", "1c", "2/3", "1/3", 0.8538]], "relaxed_in": "r²SCAN+rVV10", "starting_structure": "a calculated one from the Alexandria database"}, "values": {"lines_allowed_by_symmetry": 6, "strongest_line_cm-1": 145, "strongest_line_percent_of_area": 58, "strongest_line_efficiency_1e-9_per_cm_per_sr": 4700, "total_efficiency_1e-9_per_cm_per_sr": 8200, "lines": [{"frequency_cm-1": 69, "symmetry": "E", "area_percent_of_strongest": 42, "kinetic_energy_and_motion": "As 44%, Se 21%, Ga 19%"}, {"frequency_cm-1": 145, "symmetry": "A1", "area_percent_of_strongest": 100, "kinetic_energy_and_motion": "As 52%, Se 40%"}, {"frequency_cm-1": 216, "symmetry": "E", "area_percent_of_strongest": 6, "kinetic_energy_and_motion": "Ga 53%, Se 47%"}, {"frequency_cm-1": 266, "symmetry": "A1", "area_percent_of_strongest": 1, "kinetic_energy_and_motion": "Ga 59%, Se 28%"}, {"frequency_cm-1": 372, "symmetry": "E", "area_percent_of_strongest": 15, "kinetic_energy_and_motion": "Si 74%, As 26%; stretches Si–As"}, {"frequency_cm-1": 450, "symmetry": "A1", "area_percent_of_strongest": 9, "kinetic_energy_and_motion": "Si 81%; stretches Ga–Si"}], "optical_modes_by_where_symmetry_allows_them": {"Raman and infrared": "3A1 + 3E"}, "mean_electronic_permittivity": 8.16}, "ground_state": {"method": "r²SCAN+rVV10", "program": "dft", "energy_above_hull_meV_per_atom": 39, "magnetic_order": "none"}, "notes_on_the_results": {"notes": ["In the vibration at 145 cm⁻¹, with the largest move of an atom taken as 0.1 Å, the first-order changes of length include +0.08 Å for Ga–Si (2.38 Å long), +0.02 Å for Si–As (2.40 Å long) and +0.03 Å for Ga–Se (2.44 Å long).", "With a least direct gap of only 1.45 eV in r²SCAN+rVV10, the Raman strengths are rough, and in our test a gap of 1.2 eV gave ZnO the wrong strongest line. They grow fast as a gap narrows, so any error in the gap shows in them, and a laser of 2.33 eV that is near the real gap, or above it, gives other strengths, by resonance.", "The remaining notes are on the crystal's structure and ground state.", "At its size, the gap in r²SCAN+rVV10 is typically 20 to 40% too narrow, by our tests, and can be under half the real one."]}, "run_times": {"this_property": ["r²SCAN+rVV10 finite-difference Γ-point phonons with their ground state (4 atoms, 243 k-points): 19 s on 16 vCPUs (AMD EPYC).", "r²SCAN DFPT permittivity and Born charges with their ground state (4 atoms, 243 k-points, 1,125-point k-mesh for the density and further k-points of its own for the field's response): 61 s on 4 vCPUs (AMD EPYC).", "r²SCAN DFPT Raman tensors and χ⁽²⁾ with their ground state (4 atoms, 108 k-points, 1,372-point k-mesh for the density and further k-points of its own for the field's response): 6.1 min on 16 vCPUs (Intel Xeon).", "Together these used 1.8 vCPU-hours."]}}